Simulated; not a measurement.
{"formula": "HfTi2IrAu2Al3", "space_group": "Amm2", "property": "plasma frequency and Fermi velocity", "method": {"name": "r²SCAN", "program": "The DFT code and BoltzTraP2 26.3.1", "known_error": "In our tests on 28 metals, its plasma frequencies missed the measured ones by 13% in the median and were mostly too high, most of all in the magnets Fe and FeSn, at 1.7 and 2.6 times the measured."}, "notes": ["BoltzTraP2 interpolated the bands from 558 irreducible k-points. The sums over the Fermi surface are at 300 K, without spin–orbit coupling. The plasma frequency is Drude's, unscreened. All electrons are taken to have one mean free path λ, which isn't calculated. Correlations that make electrons heavier are left out."], "structure": {"cell": {"a": 4.038, "b": 11.472, "c": 6.562}, "sites": [["Hf", "2a", 0, 0, 0], ["Ti", "4d", 0, 0.2023, 0.389], ["Ir", "2a", 0, 0, 0.5816], ["Au", "4e", 0.5, 0.1698, 0.0908], ["Al", "2b", 0.5, 0, 0.3451], ["Al", "4e", 0.5, 0.1217, 0.7097]], "relaxed_in": "r²SCAN", "starting_structure": "a calculated one from the Open Quantum Materials Database"}, "values": {"plasma_frequency_eV": 2.56, "rms_fermi_velocity_1e5_m_per_s": 2.8, "resistivity_times_mean_free_path_1e-16_ohm_m2": 23.4, "lowest_plasma_frequency_eV": 1.89, "highest_plasma_frequency_eV": 3.51, "resistivity_times_mean_free_path_along_best_axis_1e-16_ohm_m2": 12.1, "resistivity_times_mean_free_path_along_worst_axis_1e-16_ohm_m2": 44.4}, "ground_state": {"method": "r²SCAN", "program": "dft", "energy_above_hull_meV_per_atom": 20, "magnetic_order": "none"}, "notes_on_the_results": {"notes": ["The plasma frequency is 3.51 eV along a, 1.94 along b and 1.89 along c, with a root mean square of 2.56. On their own k-mesh, these sums have 0.54 states per eV and atom at the Fermi level.", "The resistivity times λ is 12.1 × 10⁻¹⁶ Ω m² along a, 42.8 along b and 44.4 along c, with a harmonic mean of 23.4."]}, "run_times": {"this_property": ["r²SCAN single point with band energies (9 atoms, 300 k-points, bands at 92 k-points): 29 s on 4 vCPUs (AMD EPYC).", "r²SCAN single point with band energies, 4 runs (9 atoms, 300 k-points): from 15 s (bands at 225 k-points) to 25 s (bands at 320 k-points) on 16 vCPUs (AMD EPYC), summing to 86 s.", "BoltzTraP2, band interpolation and Boltzmann transport, 3 runs (9 atoms, 6 bands): from 3 s (92 irreducible k-points) to 5 s (558 irreducible k-points) on 4 vCPUs (Intel Xeon), summing to 11 s.", "Together these used 26 vCPU-minutes."]}}